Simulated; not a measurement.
{"formula": "Ba3As14", "space_group": "P2_1/c", "property": "point defect", "of": {"defect": "Si on As's site", "site": ["As", "4e", 0.3438, 0.7183, 0.7202]}, "method": {"name": "HSE06 supercell at one k-point, with the atoms held where r²SCAN+rVV10 left them after a search in PBEsol, and corrected for its size", "program": "VASP 6.6.1, with our DFT code for the band gap and the permittivities, and pydefect 0.10.1 for the correction"}, "notes": ["Only the nearest neighbours are listed, so longer bonds may be left out.", "The remaining notes are on the crystal's structure and ground state.", "The gap in r²SCAN+rVV10 is typically 20 to 30% too narrow, by our tests."], "structure": {"cell": {"a": 6.866, "b": 13.671, "c": 12.18, "beta": 124.09}, "sites": [["Ba", "2a", 0, 0, 0], ["Ba", "4e", 0.1816, 0.1565, 0.3742], ["As", "4e", 0.0409, 0.1437, 0.639], ["As", "4e", 0.2587, 0.2213, 0.1322], ["As", "4e", 0.2932, 0.5031, 0.1855], ["As", "4e", 0.3155, 0.079, 0.8724], ["As", "4e", 0.3438, 0.7183, 0.7202], ["As", "4e", 0.3539, 0.686, 0.5265], ["As", "4e", 0.3899, 0.5595, 0.8238]], "relaxed_in": "r²SCAN+rVV10", "starting_structure": "a measured one from the Crystallography Open Database"}, "values": {"host_band_gap_eV": 1.76, "stable_charges": [1, -1], "transition_levels": [{"charges": "+1/-1", "above_valence_band_eV": 0.58, "below_conduction_band_eV": 1.18}]}, "ground_state": {"method": "r²SCAN+rVV10", "program": "our DFT code", "energy_above_hull_meV_per_atom": 0, "magnetic_order": "none"}, "notes_on_the_results": {"notes": ["Charges from +1 to −1 were calculated, in a supercell of 68 atoms whose images lie 12.2 Å apart. There, at one mean-value k-point, away from Γ, VASP relaxed eleven defect structures with PBEsol, and then, with r²SCAN+rVV10, the best at each charge that the defect held. A relaxation stops, often at its first step in the second functional, once it is predicted to gain under 4 meV more in the first or 8 meV in the second, and that gain is counted. One that runs out of steps may have up to 50 meV left. The size correction (after Kumagai and Oba) uses a static permittivity of 13.7 to 18.0 by axis. Of three sites it is on the one that is lowest at a charge of −1, by 0.10 and 0.72 eV in PBEsol. Its other charges were started only there, and on another site its levels may differ. Of the seven sites that As has, only three were calculated.", "VASP then ran HSE06 on four of the defect's structures and on the perfect cell, with the atoms held. Those are the states that were stable in r²SCAN or might become so, and the hybrid hasn't tested any other charge. The valence-band top is the perfect cell's highest level, moved by r²SCAN's step from its k-point to the true top, and the gap of 1.8 eV is HSE06's by our DFT code.", "As the Fermi level rises through the gap, the defect's charge goes from +1 to −1. (+1/−1) lies 0.58 eV above the valence-band top and 1.18 eV below the conduction-band bottom. It takes more than one electron at once (negative U), and there the charge 0 lies 0.12 eV higher.", "Counting from the valence-band top, the study from r²SCAN+rVV10's energies, in the same gap, has (+1/−1) at 0.49 eV.", "At a charge of −1, it has 3 As at 2.37 to 2.40 Å, where As had 3 As at 2.43 Å. At a charge of +1, it has 3 As at 2.32 to 2.44 Å, where As had 3 As at 2.43 Å, and lies 0.7 Å off the site, and one As atom has moved 0.8 Å towards the defect's site."], "on_the_method": {"known_error": "Only two deep acceptors' levels were checked, which were 0.06 and 0.13 eV deeper than measured."}}, "run_times": {"this_property": ["Our DFT code, r²SCAN single point (34 atoms, 12 k-points): 34 s on 4 vCPUs (AMD EPYC).", "Our DFT code, r²SCAN single point (34 atoms, 54 k-points): 30 s on 16 vCPUs (AMD EPYC).", "Our DFT code, r²SCAN single point with band energies, 3 runs (34 atoms, 12 k-points): from 56 s (bands at 49 k-points) to 66 s (bands at 55 k-points) on 16 vCPUs (AMD EPYC), summing to 3.1 min.", "Our DFT code, HSE06 single point with band energies (34 atoms, 6 k-points, bands at 6 k-points): 6.6 min on 32 vCPUs (AMD EPYC).", "Our DFT code, r²SCAN single point with band energies (34 atoms, 24 k-points, bands at 4 k-points): 23 s on 16 vCPUs (AMD EPYC).", "Our DFT code, r²SCAN DFPT Γ-point phonons, permittivity and Born charges with their ground state (34 atoms, 36 k-points, 60-point k-mesh for the density and further k-points of its own for the field's response): 13 min on 16 vCPUs (AMD EPYC).", "pydefect, finite-size charge corrections, 33 runs: 2 to 4 s each on 4 vCPUs (AMD EPYC), summing to 95 s.", "Its runs, timed or not, include those on the perfect crystal, and the semilocal search for the defect's structures."]}}